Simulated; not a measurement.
{"formula": "Ga4Sb3As", "space_group": "P-43m", "property": "surface energy and band edges", "of": {"face": "(2 1 0)", "terminations": ["Ga, with 2 Sb at 0.60 Å beneath it as cut", "Ga, with SbAs at 0.65 Å beneath it as cut"]}, "method": {"name": "r²SCAN+rVV10 on a slab, with HSE06 for the band edges that are marked so", "program": "dft", "known_error": "In our tests on ten faces, ionisation energies were on average 0.4 eV off in HSE06 and 0.8 in r²SCAN, and up to 1.1 and 1.7 too low (MgO), and seven faces' affinities 0.3 and 0.4 eV off on average, and up to 0.9 and 1.2; the surface energy is untested."}, "notes": ["The cut parts a slightly buckled plane of atoms, and a face that ends in the whole plane can have very different values.", "The cut breaks 8.7 Ga–Sb (2.63 Å) and 1.2 Ga–As (2.50 Å) bonds per nm², for the two new faces together.", "The slab's two sides differ, so its energy and stress are their means, and any pair of numbers is in the order of the terminations.", "The slab is bare and stoichiometric. A learned potential (PET-OMat) chose its cut and starting positions, from which r²SCAN+rVV10 relaxed it, with its middle held. A reconstruction may have been missed.", "The remaining notes are on the crystal's structure and ground state.", "With spin–orbit coupling a gap in r²SCAN+rVV10 is usually too narrow, so it needn't be nearer the real one than the gap without."], "caution": "Some of these results are doubtful; see the notes after them.", "values": {"mean_surface_energy_J_per_m2": 0.88, "ionisation_energy_eV": [4.54, 4.59], "electron_affinity_eV": [4.43, 4.47], "ionisation_energy_hse06_eV": [4.66, 4.69], "electron_affinity_hse06_eV": [4.19, 4.22], "mean_tensile_surface_stress_averaged_over_directions_N_per_m": 2.0, "outer_atoms_move_out_from_slab_middle_A": [{"Ga": -0.83}, {"Ga": -0.86}]}, "structure": {"cell": {"a": 5.993}, "sites": [["Ga", "4e", 0.241, 0.241, 0.241], ["Sb", "3c", 0, 0.5, 0.5], ["As", "1a", 0, 0, 0]], "relaxed_in": "r²SCAN+rVV10", "starting_structure": "an ordered model of a disordered alloy, made by putting other elements into a structure from the Materials Project or the Crystallography Open Database and relaxing it with the learned potential PET-OMat", "slab": {"atoms": 48, "thickness_A": 16.1, "surface_cell": {"a": 5.99, "b": 13.4, "gamma": 90.0}}}, "ground_state": {"method": "r²SCAN+rVV10", "program": "dft", "energy_above_hull_meV_per_atom": 24, "magnetic_order": "none"}, "notes_on_the_results": {"notes": ["Relaxing forms new Ga–Ga bonds of 2.69 Å.", "It moves Ga atoms by up to 1.5 Å, so the values are of a face that has rearranged, and may no longer end as it was cut.", "The values leave out spin–orbit coupling, which takes the crystal's gap from 0.12 to 0.00 eV, and can move both band edges. If it inverts the bands, the real face may have states that cross the gap.", "Another cut of this face gives 0.89 J/m².", "Another cut of this face, which the learned potential puts about as low or lower, wasn't calculated to the end or failed a check.", "The remaining notes are on the crystal's structure and ground state.", "In r²SCAN+rVV10, a gap as narrow as this crystal's is often half the real one, or less."]}, "run_times": {"this_property": ["The learned potential PET-OMat, first guess at the structure, which DFT may not use (8 atoms): 16 s on 4 vCPUs (Intel Xeon).", "The learned potential PET-OMat, screening and relaxations of candidate slabs, 4 runs (at most 128 atoms): from 58 s (1 face) to 2.8 min (9 faces) on 16 vCPUs, summing to 5.8 min.", "r²SCAN+rVV10 single point, 26 runs: from 15 s (32 atoms, 6 k-points, cell with vacuum) to 4.1 min (80 atoms, 28 k-points, cell with vacuum) on 16 vCPUs, summing to 33 min.", "r²SCAN+rVV10 single point, 9 runs: from 12 s (8 atoms, 160 k-points) to 93 s (8 atoms, 1,120 k-points) on 4 vCPUs (AMD EPYC), summing to 6.2 min.", "r²SCAN+rVV10 relaxation in a fixed cell, 10 runs (cell with vacuum): from 29 s (24 atoms, 12 k-points, 4 steps) to 6.1 min (64 atoms, 4 k-points, 32 steps) on 16 vCPUs (AMD EPYC), summing to 21 min.", "r²SCAN+rVV10 single point with band energies, 5 runs (cell with vacuum): from 78 s (40 atoms, 20 k-points, bands at 22 k-points) to 4.6 min (96 atoms, 9 k-points, bands at 12 k-points) on 16 vCPUs (AMD EPYC), summing to 13 min.", "r²SCAN+rVV10 single point with band energies (8 atoms, 5×5×5 k-mesh, bands at 1 k-point): 7 s on 4 vCPUs (AMD EPYC).", "HSE06 single point with band energies, 2 runs (8 atoms, 5×5×5 k-mesh): 42 s (bands at 2 k-points) and 42 s (bands at 3 k-points) on 16 vCPUs (AMD EPYC).", "HSE06 single point, 2 runs (6 k-points, cell with vacuum): 8.5 min (24 atoms) and 21 min (32 atoms) on 16 vCPUs (AMD EPYC).", "HSE06 single point, 3 runs (cell with vacuum): from 22 min (48 atoms, 6 k-points) to 2.2 h (64 atoms, 4 k-points) on 32 vCPUs, summing to 3.0 h.", "Together these used 124 vCPU-hours.", "These runs were for 8 cuts of its faces together."]}}